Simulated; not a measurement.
{"step": "CH3CH(CH3)CH3* → CH3C(CH3)CH3* + H*", "face": "NiAl(100)", "about": "Part of a network of reactions for the thermal atomic layer deposition of NiAl on itself. The slab was cut from the crystal at rev-vdW-DF2's lattice (a = 2.881 Å), and is 8.6 Å thick, with its lowest 57% of atoms held and Al outermost. In rev-vdW-DF2 its surface energy is 26% above that of the lowest face that was tried, (110), at chemical potentials midway between those of the film's equilibria with its two neighbouring solids. In rev-vdW-DF2's tests of this slab with Cl, CO and an adatom, a finer k-mesh than the energies' moved an energy of adsorption by up to 0.02 eV (1.4%), a wider cell (where the site was the same) by 0.007 eV (0.4%), and more held layers by 0.03 eV (1.9%), where the percentages are of those energies' mean size.", "method": "Plane-wave PAW DFT in our DFT code. rev-vdW-DF2 made the structures and vibrations, from starts that learned potentials proposed, and r²SCAN+rVV10, optB88-vdW and RPBE are single points on those structures. optB88-vdW is close kin to rev-vdW-DF2, so their agreement shows little, and RPBE has no dispersion, so it binds large fragments too weakly. A star marks what is adsorbed. Each fragment is alone in its cell on a clean face, where a film that grows is crowded and rough. Energies are electronic, with no zero-point energy unless they say so. The slab is Al48Ni36, with its lowest 48 atoms held, in a cell of 1.00 nm² by 27.5 Å, with a dipole correction. Its k-mesh is 2×2 shifted for structures and 3×3 shifted for energies, which are extrapolated from a Gaussian smearing of 0.2 eV. Each energy had a search for lower electronic states. rev-vdW-DF2's also tested for a magnet, and the other methods have spin only where it found one. Wavenumbers are with the slab held still, so by the reduced mass the stretch of a bond to one of its atoms is too low, by up to about half where that atom is much the lighter. Reactants and products are each at their lowest found, and apart, from runs that aren't among those timed here. Free molecules and solids were relaxed in rev-vdW-DF2 too, in cells and meshes of their own, and each method has one cutoff for them and the slab. Atoms count as bonded within 1.22 times the sum of their covalent radii plus 0.1 Å, and hollows of different stacking aren't told apart.", "search": "The learned potential PET-MAD began 18 scans and 40 guesses with the bonds half made, and refined the lowest, which it also tried at 24 other places. Another learned potential climbed from 32 copies of the lowest tops. DFT tried 1 of the lowest paths, and a lower one may exist. Moves between sites and conformers are taken to be faster than the step. One calculator jumped between all these structures, which is the likely cause of any warning on its trajectory's energy.", "known_errors": ["Against 15 barriers of small molecules on Ru, Rh, Ir and NiAl, derived from measurements (three are those of functionals that match molecular beams, one of them RPBE), the mean absolute error was 0.41 eV (46% of the mean size) in rev-vdW-DF2, 0.50 (55%) in r²SCAN+rVV10, 0.35 (39%) in optB88-vdW and 0.16 (18%) in RPBE. On average rev-vdW-DF2 put the 7 from the gas 0.56 eV (77%) too low, the 5 splittings on the surface 0.29 eV (31%) too low and the 3 recombinations 0.28 eV (22%) too high. In rev-vdW-DF2, 29 differences between them of over 0.2 eV (0.87 on average) were 58% off, and 86% had the right sign. So rev-vdW-DF2 missed our pass mark (0.2 eV and 25%, with differences under 50% off and 85% right in sign). RPBE met it. Trends between faces are barely tested. No measured case had a halogen, a precursor or a large ligand, or was on Mo or a silicide.", "A random 162 steps were searched again on PET-MAD alone, about three times as hard and from another seed. In rev-vdW-DF2 its top was over 0.1 eV lower (about 14% of a typical barrier) in 24, and that much higher in 11. Only 10 of the lower ones were converged saddles that lead to the products, and those were at most 0.5 eV lower.", "As a test of the program alone, VASP made r²SCAN+rVV10 single points on the same structures for 1099 steps of smaller fragments without spin. Its barriers differed from our DFT code's by a mean 0.004 eV (0.6% of their mean size), and by at most 0.03."], "outcome": "The top is a saddle that was converged on DFT's forces, with a negative curvature along its mode. DFT relaxations from its two sides gave the structures before and after it. Those could stop at 0.05 eV/Å, so either may be a shelf and no true minimum.", "top_above_the_reactants_eV": {"rev-vdW-DF2": 1.21, "r²SCAN+rVV10": 1.28, "optB88-vdW": 1.25, "RPBE": 1.53, "range": "0.32 eV, 24% of their mean size (0.07 eV without RPBE)"}, "top_above_the_free_molecule_eV": {"rev-vdW-DF2": 0.84, "r²SCAN+rVV10": 0.9, "optB88-vdW": 0.81, "RPBE": 1.7, "range": "0.89 eV, 84% of their mean size (0.09 eV without RPBE)", "signs": "agree"}, "reaction_energy_eV": {"rev-vdW-DF2": -0.43, "r²SCAN+rVV10": -0.47, "optB88-vdW": -0.48, "RPBE": -0.06, "range": "0.42 eV, 117% of their mean size (0.05 eV without RPBE)", "signs": "agree"}, "rates": {"about": "By transition-state theory, at kT/h over the highest in free energy of the top and the two sides, with no tunnelling, diffusion or count of equivalent paths. Where two fragments meet, a constant is per site, and is to be multiplied by both coverages. The adsorbate's atoms vibrate harmonically on a rigid slab, with imaginary modes and those under 50 cm⁻¹ raised to that, which understates the entropy of what is loosely bound.", "°C": [200, 300, 400], "forward": {"rev-vdW-DF2_zero_point_change_to_the_top_eV": -0.17, "rev-vdW-DF2_prefactor_over_the_top_at_300_°C_per_s": "5.7e+11", "log10_rate_constant_per_s": {"rev-vdW-DF2": [0.6, 2.6, 4.0], "r²SCAN+rVV10": [-0.2, 1.9, 3.5], "optB88-vdW": [0.1, 2.2, 3.7], "RPBE": [-2.8, -0.2, 1.6], "range": [3.4, 2.8, 2.4], "range_without_RPBE": [0.8, 0.7, 0.5]}}, "backward": {"rev-vdW-DF2_zero_point_change_to_the_top_eV": -0.02, "rev-vdW-DF2_prefactor_over_the_top_at_300_°C_per_s": "1.4e+13", "log10_rate_constant_per_s": {"rev-vdW-DF2": [-4.1, -1.1, 1.1], "r²SCAN+rVV10": [-5.3, -2.0, 0.3], "optB88-vdW": [-5.1, -1.9, 0.4], "RPBE": [-3.6, -0.7, 1.4], "range": [1.7, 1.3, 1.1], "range_without_RPBE": [1.2, 0.9, 0.8]}}, "from_the_gas": {"about": "Of an ideal gas that is trapped at every collision, and then either leaves or takes this step, on 15 sites a nm².", "collisions_per_site_and_s_at_10_Pa": [11000.0, 9600.0, 8900.0], "log10_chance_per_collision": {"rev-vdW-DF2": [-10.9, -9.4, -8.4], "r²SCAN+rVV10": [-11.5, -10.0, -8.8], "optB88-vdW": [-10.5, -9.2, -8.1], "RPBE": [-20.0, -17.0, -14.8], "range": [9.5, 7.8, 6.7], "range_without_RPBE": [1.0, 0.8, 0.7]}}}, "in_rev-vdW-DF2": {"apart": {"CH3CH(CH3)CH3*": "no bond to the slab", "CH3C(CH3)CH3*": "C to 1 Al", "H*": "H to 1 Al"}, "along_the_path": {"before": {"eV_against_the_top_on_the_structures_mesh": -1.26, "parting_C5–H6_Å": 1.13, "bonded": "no bond to the slab"}, "top": {"eV_against_the_top_on_the_structures_mesh": 0.0, "parting_C5–H6_Å": 1.59, "bonded": "C to 1 Al; H to 2 Al"}, "after": {"eV_against_the_top_on_the_structures_mesh": -1.54, "parting_C5–H6_Å": 3.39, "bonded": "C to 1 Al; H to 1 Al"}}, "at_the_top": {"bonds_to_the_slab_Å": {"C5–Al(s)": [2.5], "H6–Al(s)": [1.78, 1.98]}, "own_bonds_Å": {"C1–C5": 1.52, "C5–C7": 1.53, "C5–C11": 1.52}, "bader_charge_e": -0.81, "bader_charges_e": {"C1": 0.02, "C5": -0.21, "C7": -0.0, "C11": 0.01}, "work_function_eV": {"clean": 4.22, "with_it": 3.81}, "largest_move_of_a_slab_atom_Å": 0.2, "wavenumbers_cm-1": "1173i 39 63 82 143 187 206 219 256 287 372 374 402 760 797 916 930 936 978 998 1079 1181 1199 1334 1342 1366 1404 1407 1412 1415 1431 1432 1442 2863 2897 2901 2935 2955 2959 2971 2974 2979", "structure_Å": "C1 0.00 0.00 3.21; H2 -0.64 -0.87 2.99; H3 -0.51 0.90 2.83; H4 0.07 0.09 4.31; C5 1.40 -0.15 2.63; H6 0.84 -0.97 1.39; C7 2.21 1.12 2.90; H8 3.24 1.06 2.49; H9 2.31 1.24 3.99; H10 1.73 2.03 2.51; C11 2.11 -1.36 3.20; H12 1.59 -2.31 2.95; H13 2.16 -1.28 4.30; H14 3.15 -1.44 2.82; Al(s) 1.55 0.09 0.15; Al(s) 0.03 -2.19 0.07"}}, "notes": ["In RPBE the reactant lies above the free molecule at this structure, so that method's rates here mean little.", "No barrier was sought between the gas and its adsorbed state."], "run_times": ["a search for a fragment's poses with the learned potential PET-MAD (98 atoms): 557 s on 16 vCPUs (AMD EPYC).", "a search for a step's saddles with the learned potential PET-MAD (98 atoms): 438 s on 16 vCPUs (Intel Xeon).", "rev-vdW-DF2 search for a saddle and its ends in our DFT code, with the learned potential PET-MAD choosing the steps (98 atoms): 804 s on 16 vCPUs (AMD EPYC).", "rev-vdW-DF2 relaxation of a slab in our DFT code (84 atoms): 53 s on 16 vCPUs (Intel Xeon).", "rev-vdW-DF2 single point on a slab in our DFT code, with a search for lower electronic states, 3 runs (84 to 98 atoms): 37 to 256 s each on 16 vCPUs (AMD EPYC, Intel Xeon).", "r²SCAN+rVV10 single point on a slab in our DFT code, with a search for lower electronic states, 2 runs (84 to 98 atoms): 130 to 167 s each on 16 vCPUs (AMD EPYC, Intel Xeon).", "optB88-vdW single point on a slab in our DFT code, with a search for lower electronic states, 2 runs (84 to 98 atoms): 55 to 73 s each on 16 vCPUs (AMD EPYC, Intel Xeon).", "RPBE single point on a slab in our DFT code, with a search for lower electronic states, 2 runs (84 to 98 atoms): 31 to 44 s each on 16 vCPUs (AMD EPYC, Intel Xeon).", "searches for saddles and their ends with a learned potential, and not DFT (98 atoms): 9 s on one shared H100.", "rev-vdW-DF2 force constants of an adsorbate by finite differences in our DFT code, 3 runs (98 atoms): 272 to 632 s each on 16 vCPUs (AMD EPYC, Intel Xeon)."]}